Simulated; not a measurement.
{"formula": "Fe2SbS3", "space_group": "Pm", "property": "magnetic ground state among collinear orders", "method": {"name": "r²SCAN", "program": "dft", "known_error": "On metals of V to Ni other than oxides and halides in our tests, it told rightly whether a magnet has a net moment or is an antiferromagnet in 82 of 96, made strong magnets' net moments 14% too large on average, and gave moments to 13 of 22 that have no magnetic order. Its competing phases and elements may have used any of our builds. Put on one zero, their energies agreed within 0.13 meV per atom in nine of ten, but about one magnetic run in fifty ended in another state."}, "notes": ["The moments are spins alone, and a site's is that within a sphere whose radius is about 0.4 of its atom's shortest bond.", "A label such as Fe1 counts that element's sites, in the structure's order.", "The values with spin–orbit coupling rest on a further run, with no atom moved and the spins started along c. All the others leave it out.", "Plain r²SCAN's moments in the antiferromagnetic metals that we tested were about right where the measured ones are large, but 1 to 2 μB too high where those are about 2 μB or less. Plain r²SCAN also gives moments, small or large, to many metals that have no magnetic order.", "Without a U, r²SCAN can turn an insulating sulfide or selenide with moments into a metal, as r²SCAN did GaV₄S₈ in our tests, though most such metals had no gap in HSE06 either."], "caution": "Some of these results are doubtful; see the notes after them.", "structure": {"cell": {"a": 4.976, "b": 3.368, "c": 5.758, "beta": 96.04}, "sites": [["Fe", "1a", 0, 0, 0], ["Fe", "1b", 0.4584, 0.5, 0.5345], ["Sb", "1a", 0.7802, 0, 0.3724], ["S", "1a", 0.1931, 0, 0.661], ["S", "1b", 0.2474, 0.5, 0.1655], ["S", "1b", 0.7223, 0.5, 0.8699]], "relaxed_in": "r²SCAN", "starting_structure": "a calculated one from the Open Quantum Materials Database"}, "values": {"magnetic_order": "antiferromagnetic", "kind_of_order_is_decided_in_this_method": true, "net_moment_μB_per_formula_unit": 0.0, "site_moments_μB": {"Fe1": [0.86, -0.86], "Fe2": [1.47, -1.47], "S1": [0.03, -0.03], "S2": [0.05, -0.05], "S3": [0.06, -0.06]}, "with_spin_orbit": {"sizes_of_spin_moments_μB": {"Fe": {"from": 0.85, "to": 1.48}}}, "without_it_on_the_same_k_points": {"sizes_of_spin_moments_μB": {"Fe": {"from": 0.85, "to": 1.49}}}, "list_of_orders": [{"order": "the ground state's order (spins opposed in none of the Fe2–Fe2 pairs at 3.37 Å, none of the Fe1–Fe2 pairs at 3.97 Å, none at 4.00 Å and all at 4.06 Å)", "energy_meV_per_magnetic_atom": -49}, {"order": "spins opposed in none of the Fe2–Fe2 pairs at 3.37 Å, none of the Fe1–Fe2 pairs at 3.97 Å, all at 4.00 Å and all at 4.06 Å", "energy_meV_per_magnetic_atom": -21}, {"order": "spins opposed in none of the Fe2–Fe2 pairs at 3.37 Å, all of the Fe1–Fe2 pairs at 3.97 Å, all at 4.00 Å and all at 4.06 Å", "energy_meV_per_magnetic_atom": 0}]}, "ground_state": {"method": "r²SCAN", "program": "dft", "energy_above_hull_meV_per_atom": 146}, "notes_on_the_results": {"notes": ["By their coarse meshes of k-points, the list's energies can be several meV off.", "Spins are parallel out to 4.00 Å, and opposed in all of the Fe1–Fe2 pairs at 4.06 Å and in all at 4.62 Å. The spins form alternating (1 0 −1) layers, 4.0 Å apart.", "This is the lowest state found from 25 collinear starts. The list's distances and energies, per Fe, are from rougher runs with fewer k-points, on one structure close to the final one. With the two compared states relaxed and with the full k-points, this state lies 35 meV per Fe below the state whose large Fe spins are parallel. The list leaves out further states, from +46 up."]}}